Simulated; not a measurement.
{"formula": "La2Cu2Sn3", "space_group": "Cmcm", "property": "plasma frequency and Fermi velocity", "method": {"name": "r²SCAN", "program": "The DFT code and BoltzTraP2 26.3.1", "known_error": "In our tests on 28 metals, its plasma frequencies missed the measured ones by 13% in the median and were mostly too high, most of all in the magnets Fe and FeSn, at 1.7 and 2.6 times the measured."}, "notes": ["BoltzTraP2 interpolated the bands from 1960 irreducible k-points. The sums over the Fermi surface are at 300 K, without spin–orbit coupling. The plasma frequency is Drude's, unscreened. All electrons are taken to have one mean free path λ, which isn't calculated. Correlations that make electrons heavier are left out."], "values": {"plasma_frequency_eV": 2.33, "rms_fermi_velocity_1e5_m_per_s": 4.52, "resistivity_times_mean_free_path_1e-16_ohm_m2": 44.2, "lowest_plasma_frequency_eV": 1.51, "highest_plasma_frequency_eV": 2.69, "resistivity_times_mean_free_path_along_best_axis_1e-16_ohm_m2": 34.1, "resistivity_times_mean_free_path_along_worst_axis_1e-16_ohm_m2": 104}, "structure": {"cell": {"a": 4.737, "b": 19.938, "c": 7.212}, "sites": [["La", "4c", 0, 0.0468, 0.25], ["La", "4c", 0, 0.8362, 0.25], ["Cu", "8f", 0, 0.3061, 0.5705], ["Sn", "4c", 0, 0.2205, 0.25], ["Sn", "8f", 0, 0.4305, 0.0534]], "relaxed_in": "r²SCAN", "starting_structure": "a calculated one from the Alexandria database"}, "ground_state": {"method": "r²SCAN", "program": "dft", "energy_above_hull_meV_per_atom": 28, "magnetic_order": "none"}, "notes_on_the_results": {"notes": ["The plasma frequency is 2.69 eV along a, 2.59 along c and 1.51 along b, with a root mean square of 2.33. On their own k-mesh, these sums have 0.25 states per eV and atom at the Fermi level.", "The resistivity times λ is 34.1 × 10⁻¹⁶ Ω m² along a, 34.6 along c and 104 along b, with a harmonic mean of 44.2."]}, "run_times": {"this_property": ["r²SCAN single point with band energies, 10 runs (14 atoms, 162 k-points): from 13 s (bands at 51 k-points) to 69 s (bands at 980 k-points) on 16 vCPUs (AMD EPYC), summing to 7.2 min.", "BoltzTraP2, band interpolation and Boltzmann transport, 5 runs (14 atoms): from 3 s (6 bands, 51 irreducible k-points) to 21 s (7 bands, 1,960 irreducible k-points) on 4 vCPUs (AMD EPYC), summing to 37 s.", "Together these used 2.0 vCPU-hours."]}}